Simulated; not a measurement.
{"formula": "CaTa2O(P4O13)(P2O7)", "space_group": "C2/m", "property": "point defect", "of": {"defect": "interstitial Ca"}, "method": {"name": "HSE06 supercell at one k-point, with the atoms held where r²SCAN left them after a search in PBEsol, and corrected for its size", "program": "VASP 6.6.1, with our DFT code for the band gap and the permittivities, and pydefect 0.10.1 for the correction"}, "notes": ["Charges from +2 to 0 were calculated, in a supercell of 120 atoms whose images lie 10.6 Å apart. There, at one mean-value k-point, away from Γ, VASP relaxed eight defect structures with PBEsol, and then, with r²SCAN, the best at each charge that the defect held. A relaxation stops, often at its first step in the second functional, once it is predicted to gain under 4 meV more in the first or 8 meV in the second, and that gain is counted. One that runs out of steps may have up to 50 meV left. The size correction (after Kumagai and Oba) uses a static permittivity of 6.7 to 7.9 by axis.", "Only its likeliest places were calculated, so a lower one may have been missed. Only the nearest neighbours are listed, so longer bonds may be left out.", "In such a compound of Ta, HSE06's gap may be too wide as well as too narrow, and the levels' depths err with it.", "The remaining notes are on the crystal's structure and ground state.", "In a wide-gap oxide of Ti, V, Nb, Ta, Mo or W, the gap in r²SCAN is typically 0 to 15% below the measured edge of absorption, by our tests."], "caution": "Some of these results are doubtful; see the notes after them.", "structure": {"cell": {"a": 13.312, "b": 10.642, "c": 12.413, "beta": 96.08}, "sites": [["Ca", "4i", 0.2248, 0, 0.6334], ["Ta", "4g", 0, 0.2444, 0], ["Ta", "4i", 0.2867, 0, 0.3209], ["P", "4i", 0.1403, 0, 0.9088], ["P", "4i", 0.3434, 0, 0.043], ["P", "8j", 0.0597, 0.2644, 0.6027], ["P", "8j", 0.1108, 0.2399, 0.267], ["O", "4h", 0, 0.3321, 0.5], ["O", "4i", 0.1265, 0, 0.7896], ["O", "4i", 0.2595, 0, 0.9428], ["O", "4i", 0.2779, 0, 0.4601], ["O", "4i", 0.2974, 0, 0.1463], ["O", "8j", 0.0245, 0.1956, 0.3385], ["O", "8j", 0.0573, 0.2386, 0.1497], ["O", "8j", 0.0943, 0.3815, 0.9722], ["O", "8j", 0.0988, 0.1161, 0.9647], ["O", "8j", 0.1014, 0.3701, 0.6764], ["O", "8j", 0.1306, 0.1702, 0.5689], ["O", "8j", 0.1518, 0.364, 0.2991], ["O", "8j", 0.185, 0.1312, 0.2774]], "relaxed_in": "r²SCAN", "starting_structure": "a guess, made by putting other elements into another crystal's structure, and relaxing or resizing it with learned potentials"}, "values": {"host_band_gap_eV": 4.82, "stable_charges": null, "transition_levels": [{"charges": "+2/+1", "above_valence_band_eV": null, "below_conduction_band_eV": null}, {"charges": "+1/0", "above_valence_band_eV": null, "below_conduction_band_eV": null}]}, "ground_state": {"method": "r²SCAN", "program": "our DFT code", "energy_above_hull_meV_per_atom": 0, "magnetic_order": "none"}, "notes_on_the_results": {"notes": ["VASP then ran HSE06 on two of the defect's structures and on the perfect cell, with the atoms held. Those are the states that were stable in r²SCAN or might become so, and the hybrid hasn't tested any other charge. The valence-band top is the perfect cell's highest level, moved by r²SCAN's step from its k-point to the true top, and the gap of 4.8 eV is HSE06's by our DFT code. These values leave out spin–orbit coupling, which narrows the ground state's gap by 0.04 eV.", "As the Fermi level rises through the gap, the defect's charge seems to go from +2 to +1, then 0. (+2/+1) isn't settled: at a charge of +1, the study in r²SCAN, with self-interaction taken out, traps its electron, and the hybrid binds it less than that study does, and by under 0.6 eV if at all, on a structure from that study. (+1/0) isn't settled: at a charge of +1, the study in r²SCAN, with self-interaction taken out, traps its electron, and the hybrid binds it less than that study does, and by under 0.6 eV if at all, on a structure from that study. It isn't known whether the defect can turn negative.", "Counting from the valence-band top, the study from r²SCAN's energies, in the same gap, has (+2/+1) at 3.57 eV; (+1/0) not settled. That study's energy at a charge of +1 isn't plain r²SCAN's, whose self-interaction tends to spread a carrier. The trapped electron's energy is taken from its orbital, as calculated in the same structure without that carrier.", "At a charge of +2, it has 7 O at 2.38 to 2.62 Å.", "With self-interaction taken out, the study in r²SCAN traps an electron 1.25 eV from the conduction-band bottom, at a charge of +1. Methods can differ by half an eV or more on such a carrier, even on one structure.", "These further numbers aren't settled. A state at a charge of +1 isn't counted, since a carrier is bound less than in r²SCAN with its self-interaction taken out. If it is counted, then by HSE06's own states, at +2 and +1, (+2/+1) lies 0.45 eV below the conduction-band bottom. The energy of so spread an electron depends on the cell. At its one k-point, the perfect crystal's lowest empty level lies 0.08 eV above the conduction-band bottom, and the electron gains up to 0.07 eV by exchange with itself."], "on_the_method": {"known_error": "This sort of defect wasn't checked systematically, but donors' levels deeper than 0.1 eV were 0.3 eV from measured ones on average, and anion vacancies' 0.5 eV."}}, "run_times": {"this_property": ["Our DFT code, r²SCAN single point (60 atoms, 16 k-points): 8 s on 16 vCPUs (AMD EPYC).", "Our DFT code, HSE06 single point with band energies (60 atoms, 9 k-points, bands at 1 k-point): 4.2 min on 32 vCPUs (Intel Xeon).", "Our DFT code, r²SCAN single point with band energies (60 atoms, 30 k-points, bands at 4 k-points): 17 s on 16 vCPUs (AMD EPYC).", "Our DFT code, r²SCAN DFPT Γ-point phonons, permittivity and Born charges with their ground state (60 atoms, 16 k-points, further k-points of its own for the field's response): 7.6 min on 16 vCPUs (Intel Xeon).", "pydefect, finite-size charge corrections, 16 runs: 2 to 5 s each on 4 vCPUs, summing to 46 s.", "Its runs, timed or not, include those on the perfect crystal, and the semilocal search for the defect's structures."]}}